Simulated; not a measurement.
{"formula": "Pd7BiP2", "space_group": "I4/mmm", "property": "Bader charges", "method": {"name": "r²SCAN, with Bader's analysis of the density", "program": "our DFT code", "known_error": "In our tests on over 100 crystals, our DFT code's and VASP's mean charges of an element differed by 0.01 e in the median, and by about 0.3 e at most, in perchlorates, where our DFT code's match a calculation with all the electrons."}, "notes": ["Sites are numbered by element in the order of the structure's list, and are given only where an element's atoms differ by 0.05 e or more.", "A Bader charge is not an oxidation state: in a salt it's usually smaller, and in an alloy it also counts how the atoms share the space.", "Our own script averages the atoms' charges, and gives any maximum of the density on a bond between two like atoms of a non-metal or metalloid to those atoms.", "Electrons between the atoms, as in an electride, count as an atom's unless the density has a maximum there.", "The values leave out spin–orbit coupling."], "values": {"mean_charges_e": {"Pd": -0.09, "Bi": 0.57, "P": 0.02}, "charges_of_unlike_sites_e": {"Pd1": -0.28, "Pd2": 0.06, "Pd3": -0.11}, "mean_basin_volumes_Å3": {"Pd": 16.5, "Bi": 19.6, "P": 13.0}}, "structure": {"cell": {"a": 4.022, "c": 19.907}, "sites": [["Pd", "2a", 0, 0, 0], ["Pd", "4d", 0, 0.5, 0.25], ["Pd", "8g", 0, 0.5, 0.1106], ["Bi", "2b", 0, 0, 0.5], ["P", "4e", 0, 0, 0.175]], "relaxed_in": "r²SCAN", "starting_structure": "a calculated one from the Alexandria database"}, "ground_state": {"method": "r²SCAN", "program": "our DFT code", "energy_above_hull_meV_per_atom": 46, "magnetic_order": "none"}, "run_times": {"this_property": ["Our DFT code, r²SCAN single point with Bader charges (10 atoms, 576 k-points): 33 s on 4 vCPUs (AMD EPYC)."]}}